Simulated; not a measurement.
{"step": "Ta(NH3)I4* → Ta(NH2)(HI)I3*", "face": "ε-TaN(10-11)", "about": "Part of a network of reactions for the thermal atomic layer deposition of TaN on itself. The slab was cut from the crystal at rev-vdW-DF2's lattice (a = 5.210, c = 2.913 Å), and is 9.2 Å thick, with its lowest 58% of atoms held and N outermost. In rev-vdW-DF2 it had the lowest surface energy of 12 endings with the film's own formula, of 4 low-index faces that aren't polar, each in its smallest cell. In rev-vdW-DF2's tests of this slab with Cl, CO and an adatom, a finer k-mesh than the energies' moved an energy of adsorption by up to 0.02 eV (0.7%), a wider cell (where the site was the same) by 0.006 eV (0.3%), and more held layers by 0.03 eV (1.1%), where the percentages are of those energies' mean size. Vibrations are taken on a rigid slab, so by the reduced mass the stretch of a bond to one of its N, other than H's, can be a quarter or more too low. The film is taken to be this form of the crystal, though it may grow in another, or be amorphous.", "method": "Plane-wave PAW DFT in our DFT code. rev-vdW-DF2 made the structures and vibrations, from starts that learned potentials proposed, and r²SCAN+rVV10, optB88-vdW and RPBE are single points on those structures. optB88-vdW is close kin to rev-vdW-DF2, so their agreement shows little, and RPBE has no dispersion, so it binds large fragments too weakly. A star marks what is adsorbed. Each fragment is alone in its cell on a clean face, where a film that grows is crowded and rough. Energies are electronic, with no zero-point energy unless they say so. The slab is Ta48N48, with its lowest 56 atoms held, in a cell of 1.12 nm² by 27.5 Å, with a dipole correction. Its k-mesh is 2×2 shifted for structures and 3×3 shifted for energies, which are extrapolated from a Gaussian smearing of 0.2 eV. Each energy had a search for lower electronic states. rev-vdW-DF2's also tested for a magnet, and the other methods have spin only where it found one. Wavenumbers are with the slab held still, so by the reduced mass the stretch of a bond to one of its atoms is too low, by up to about half where that atom is much the lighter. Reactants and products are each at their lowest found, and apart, from runs that aren't among those timed here. Atoms count as bonded within 1.22 times the sum of their covalent radii plus 0.1 Å, and hollows of different stacking aren't told apart.", "search": "The learned potential PET-MAD began 36 scans and 80 guesses with the bonds half made, and refined the lowest, which it also tried at 24 other places. Another learned potential climbed from 32 copies of the lowest tops. DFT tried 2 of the lowest paths, and a lower one may exist. Moves between sites and conformers are taken to be faster than the step. One calculator jumped between all these structures, which is the likely cause of any warning on its trajectory's energy.", "known_errors": ["Against 15 barriers of small molecules on Ru, Rh, Ir and NiAl, derived from measurements (three are those of functionals that match molecular beams, one of them RPBE), the mean absolute error was 0.41 eV (46% of the mean size) in rev-vdW-DF2, 0.50 (55%) in r²SCAN+rVV10, 0.35 (39%) in optB88-vdW and 0.16 (18%) in RPBE. On average rev-vdW-DF2 put the 7 from the gas 0.56 eV (77%) too low, the 5 splittings on the surface 0.29 eV (31%) too low and the 3 recombinations 0.28 eV (22%) too high. In rev-vdW-DF2, 29 differences between them of over 0.2 eV (0.87 on average) were 58% off, and 86% had the right sign. So rev-vdW-DF2 missed our pass mark (0.2 eV and 25%, with differences under 50% off and 85% right in sign). RPBE met it. Trends between faces are barely tested. No measured case had a halogen, a precursor or a large ligand, or was on Mo or a silicide.", "In all 26 whole reactions that were checked against tabulated enthalpies (of metal halides, carbonyls and RuO₄), all four methods put the way from the gaseous precursor to the film too far uphill, by a mean 1.6 to 1.9 eV a molecule (47% to 57% of the mean size). Their spread doesn't show this error, and how it's shared among the steps is unknown.", "A random 162 steps were searched again on PET-MAD alone, about three times as hard and from another seed. In rev-vdW-DF2 its top was over 0.1 eV lower (about 14% of a typical barrier) in 24, and that much higher in 11. Only 10 of the lower ones were converged saddles that lead to the products, and those were at most 0.5 eV lower.", "As a test of the program alone, VASP made r²SCAN+rVV10 single points on the same structures for 1099 steps of smaller fragments without spin. Its barriers differed from our DFT code's by a mean 0.004 eV (0.6% of their mean size), and by at most 0.03."], "outcome": "On the lowest proposed path DFT couldn't converge this step's saddle, so the barrier is only an estimate, which may be too high or too low. The top is no stationary point: DFT relaxed it with its reacting coordinates held where PET-MAD's path was highest, and with springs on any other bond within the adsorbate that was about to part. ", "reaction_energy_eV": {"rev-vdW-DF2": 1.19, "r²SCAN+rVV10": 1.27, "optB88-vdW": 1.15, "RPBE": 1.2, "range": "0.12 eV, 10% of their mean size (0.12 eV without RPBE)", "signs": "agree"}, "in_rev-vdW-DF2": {"apart": {"Ta(NH3)I4*": "Ta to 1 N and 2 Ta; I to 1 Ta (×2); I to 2 Ta", "Ta(NH2)(HI)I3*": "Ta to 1 N and 2 Ta; I to 1 Ta (×2); N to 1 Ta"}, "at_the_top": {"bonds_to_the_slab_Å": {"Ta1–Ta(s)": [2.93, 3.21], "I2–Ta(s)": [2.82, 3.42], "I3–Ta(s)": [2.89], "I5–Ta(s)": [2.88, 3.12]}, "own_bonds_Å": {"Ta1–I2": 3.38, "Ta1–I3": 2.82, "Ta1–I4": 3.37, "Ta1–I5": 2.95, "Ta1–N6": 1.99, "N6–H7": 1.02, "N6–H8": 1.02, "I4–H9": 1.73}, "bader_charge_e": -0.31, "bader_charges_e": {"Ta1": 1.65, "I2": -0.45, "I3": -0.44, "I4": -0.09, "I5": -0.5, "N6": -1.21, "H7": 0.35, "H8": 0.36, "H9": 0.01}, "work_function_eV": {"clean": 4.28, "with_it": 4.0}, "d_band_centre_of_the_bonded_atoms_when_clean_eV": 0.89, "largest_move_of_a_slab_atom_Å": 0.11, "wavenumbers_cm-1": "36i 26i 16 37 40 49 61 73 83 101 112 114 117 134 147 185 294 301 326 457 519 606 676 1428 1511 3396 3477"}}, "run_times": ["a search for a fragment's poses with the learned potential PET-MAD (105 atoms): 787 s on 16 vCPUs (AMD EPYC).", "a search for a step's saddles with the learned potential PET-MAD (105 atoms): 6,146 s on 16 vCPUs (Intel Xeon).", "rev-vdW-DF2 search for a saddle and its ends in our DFT code, with the learned potential PET-MAD choosing the steps (105 atoms): 1,934 s on 16 vCPUs (AMD EPYC).", "rev-vdW-DF2 relaxation of a slab in our DFT code (96 atoms): 72 s on 16 vCPUs (AMD EPYC).", "rev-vdW-DF2 single point on a slab in our DFT code, with a search for lower electronic states, 3 runs (96 to 105 atoms): 88 to 885 s each on 16 vCPUs (AMD EPYC, Intel Xeon).", "r²SCAN+rVV10 single point on a slab in our DFT code, with a search for lower electronic states, 2 runs (96 to 105 atoms): 280 to 613 s each on 16 vCPUs (AMD EPYC, Intel Xeon).", "optB88-vdW single point on a slab in our DFT code, with a search for lower electronic states, 2 runs (96 to 105 atoms): 127 to 227 s each on 16 vCPUs (Intel Xeon).", "RPBE single point on a slab in our DFT code, with a search for lower electronic states, 2 runs (96 to 105 atoms): 103 to 111 s each on 16 vCPUs (AMD EPYC, Intel Xeon).", "searches for saddles and their ends with a learned potential, and not DFT (105 atoms): 38 s on one shared H100.", "rev-vdW-DF2 force constants of an adsorbate by finite differences in our DFT code, 2 runs (105 atoms): 1,124 to 1,261 s each on 16 vCPUs (Intel Xeon)."]}